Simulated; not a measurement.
{"formula": "La2AgAu3", "space_group": "Fmmm", "property": "optical response and colour of a metal", "method": {"name": "r²SCAN", "program": "dft", "known_error": "In our tests on 21 metals, its reflectance near 633 nm missed the measured one by 4 percentage points in the median, but by 19 to 28 in copper, TiN and AuAl₂, and in an earlier test by 38 in VN."}, "notes": ["The spectrum is that of independent particles, without local fields or spin–orbit coupling. The free electrons' damping isn't calculated, but taken as 0.1 eV. The transitions between bands are smeared by 0.1 eV, and their lifetimes, which would smooth peaks and dips, are left out.", "A reflectance is a flat surface's at normal incidence, and the colour is that of its mirror reflection in daylight. They and ε are means over polarisations. The film is free-standing and has that mean ε, and the sunlight is AM1.5G. The sphere is far smaller than the wavelength, and a value for a range is a mean over photon energy. The dip is the lowest clear local minimum from 390 to 750 nm, and its place is only rough.", "r²SCAN puts the filled d bands of Au too high, so any transitions from them begin too low, in a true metal by some tenths of an eV. r²SCAN misplaces the f levels of La, so the transitions from or to them are unreliable.", "The lowest plasmon is taken as the first energy at which ε₁ rises through zero with an ε₂ under 2, or under 5 if that zero is sharp. The strongest peak of energy loss can lie far higher. Over 8 eV ε₁ often grazes zero, so the plasmon can be many eV wide, and another zero could have counted. Its energy hasn't been tested against measurement."], "values": {"unscreened_plasma_energy_of_free_electrons_eV": 4.49, "least_unscreened_plasma_energy_over_polarisations_eV": 3.74, "polarisation_of_plasmon_and_onset": "along c", "lowest_plasmon_eV": 11.06, "interband_onset_eV": null, "reflectance_percent": {"450 nm": 48, "550 nm": 52, "633 nm": 64, "650 nm": 68}, "permittivity_at_633_nm": {"ε1": -7.7, "ε2": 7.5}, "dip_in_reflectance": {"wavelength_nm": 390, "reflectance_percent": 24}, "interband_ε2": {"0.5 eV": 55, "0.75 eV": 44, "1 eV": 34, "1.25 eV": 29, "1.5 eV": 22, "2 eV": 7.2, "3 eV": 4.4, "5 eV": 6.5}, "plasmonic_quality_−ε1/ε2_at_633_nm": 1.0, "colour_CIELAB": {"L*": 78, "a*": 2, "b*": 7, "C*": 8}, "sunlight_absorbed_by_an_opaque_piece_percent": 36, "daylight_through_a_10_nm_film_percent": 44, "width_of_hyperbolic_range_eV": 0.0, "absorption_of_a_small_sphere_in_water_um2_per_um3": {"400 to 700 nm": 35, "700 to 1350 nm": 4.4}, "mean_interband_ε2_from_800_to_2500_nm": 36}, "structure": {"cell": {"a": 7.447, "b": 9.51, "c": 16.504}, "sites": [["La", "8f", 0.25, 0.25, 0.25], ["La", "8g", 0.2482, 0, 0], ["Ag", "8i", 0, 0, 0.3333], ["Au", "8i", 0, 0, 0.1681], ["Au", "16m", 0, 0.2476, 0.4161]], "relaxed_in": "r²SCAN", "starting_structure": "a calculated one from the Open Quantum Materials Database"}, "ground_state": {"method": "r²SCAN", "program": "dft", "energy_above_hull_meV_per_atom": 8, "magnetic_order": "none"}, "notes_on_the_results": {"notes": ["The free electrons' plasma energy is 4.49 eV (3.7 along a, 4.7 along b and 4.9 along c). The plasmon is given for light polarised along c, where the crystal conducts best. That polarisation's ε₁ first rises through zero at 3.02 eV, but with an ε₂ of 3.6 that is too damped to count as a plasmon. With such a loss a zero counts only if its width is under a fifth of its energy, and this one's width is 0.70 eV. The lowest zero that is sharp, or has little loss, is the plasmon at 11.06 eV.", "Up to 8 eV, the mean ε₂ of the transitions between bands has local peaks of 8.7 at 4.2 eV and 8.3 at 5.8 eV. For light polarised along c, the ε₂ of the transitions between bands is already over 1 at 0.3 eV, the lowest energy that is looked at, so no onset is given. A clear window, in which it stays under 1 just above the plasmon, is looked for only where the plasmon lies under 5 eV.", "At 633 nm, by axis, ε is −4.1 + 7.4i along a, −9.5 + 7.6i along b and −9.4 + 7.5i along c. Depending on the polarisation, it reflects 52% along a, 70% along b and 70% along c, a contrast of 18 points.", "Between 0.5 and 5 eV, a small sphere of it in water absorbs with its most prominent peak at 2.80 eV, where its cross-section for each volume is 63 μm² per μm³ and ε is −2.7 + 4.0i for the polarisation that absorbs most. The sphere's plasmon needs ε₁ near −3.5 and a small ε₂.", "From 4.45 eV to 5.77 eV, ε₁ is negative for one polarisation and positive for another, and that is the widest of several such stretches. But to count as hyperbolic it has to be larger in size than ε₂ in both, and no such range is 0.05 eV wide. Within that stretch it comes nearest at 5.65 eV, where ε is −1.1 + 6.1i along a, 1.4 + 9.1i along b and 1.8 + 9.0i along c."]}, "run_times": {"this_property": ["r²SCAN single point with independent-particle optics (12 atoms, 245 k-points, 231 bands, k·p interpolation between the k-points): 5.4 min on 4 vCPUs (AMD EPYC)."]}}